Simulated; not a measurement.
{"formula": "Sr2Au3P", "space_group": "Pmm2", "property": "plasma frequency and Fermi velocity", "method": {"name": "r²SCAN", "program": "The DFT code and BoltzTraP2 26.3.1", "known_error": "In our tests on 28 metals, its plasma frequencies missed the measured ones by 13% in the median and were mostly too high, most of all in the magnets Fe and FeSn, at 1.7 and 2.6 times the measured."}, "notes": ["BoltzTraP2 interpolated the bands from 234 irreducible k-points. The sums over the Fermi surface are at 300 K, without spin–orbit coupling. The plasma frequency is Drude's, unscreened. All electrons are taken to have one mean free path λ, which isn't calculated. Correlations that make electrons heavier are left out."], "structure": {"cell": {"a": 4.231, "b": 4.421, "c": 7.903}, "sites": [["Sr", "1a", 0, 0, 0], ["Sr", "1b", 0, 0.5, 0.4911], ["Au", "1c", 0.5, 0, 0.3049], ["Au", "1c", 0.5, 0, 0.6545], ["Au", "1d", 0.5, 0.5, 0.8586], ["P", "1d", 0.5, 0.5, 0.1731]], "relaxed_in": "r²SCAN", "starting_structure": "a calculated one from the Alexandria database"}, "values": {"plasma_frequency_eV": 4.16, "rms_fermi_velocity_1e5_m_per_s": 7.5, "resistivity_times_mean_free_path_1e-16_ohm_m2": 22.8, "lowest_plasma_frequency_eV": 2.88, "highest_plasma_frequency_eV": 5.19, "resistivity_times_mean_free_path_along_best_axis_1e-16_ohm_m2": 15.8, "resistivity_times_mean_free_path_along_worst_axis_1e-16_ohm_m2": 42.1}, "ground_state": {"method": "r²SCAN", "program": "dft", "energy_above_hull_meV_per_atom": 54, "magnetic_order": "none"}, "notes_on_the_results": {"notes": ["The plasma frequency is 5.19 eV along c, 4.10 along b and 2.88 along a, with a root mean square of 4.16. On their own k-mesh, these sums have 0.29 states per eV and atom at the Fermi level.", "The resistivity times λ is 15.8 × 10⁻¹⁶ Ω m² along c, 22.5 along b and 42.1 along a, with a harmonic mean of 22.8."]}, "run_times": {"this_property": ["r²SCAN single point with band energies (6 atoms, 320 k-points, bands at 105 k-points): 20 s on 4 vCPUs (AMD EPYC).", "r²SCAN single point with band energies, 2 runs (6 atoms, 320 k-points): 14 s (bands at 320 k-points) and 16 s (bands at 234 k-points) on 16 vCPUs.", "BoltzTraP2, band interpolation and Boltzmann transport, 2 runs (6 atoms, 3 bands): 6 s (234 irreducible k-points) and 8 s (105 irreducible k-points) on 4 vCPUs (Intel Xeon).", "Together these used 10 vCPU-minutes."]}}